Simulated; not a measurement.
{"property": "adsorption energy beyond DFT", "adsorbate": "Cl", "adsorbate_name": "chlorine atom", "adsorbate_formula": "Cl", "surface": "bare TiN(100)", "series": ["Adsorption of single atoms on bare TiN(100), changing the element", "Adsorption of Cl on the bare (100) faces of cubic nitrides and carbides, changing the compound", "Adsorption of Cl on the metals, nitrides and oxides that meet in selective deposition, changing the surface"], "definition": "The energy of the slab with one adsorbate, less those of the relaxed clean slab and the free adsorbate, so that a negative one means binding. It has no zero-point, thermal or spin–orbit term.", "slab": "The slab was cut from the bulk crystal, with 4 atomic layers. The lowest 2 are held at the bulk's places. Its cell has 52 Ti and 52 N, and one adsorbate on one side, which is 0.86 per nm².", "structures": "A value beyond DFT is from single points on r²SCAN+rVV10's lattice and structures, and not at its own minimum. The structure with the adsorbate is the lowest found in which it stays whole, from poses that learned potentials proposed. It is bonded to 1 Ti of the surface.", "methods": {"RPA": "Exact exchange and the RPA's correlation on PBEsol's orbitals, with PAW, cutoffs of 570 eV for the orbitals and 200 eV for the response, and the DFT code's own corrections for that cutoff and for the mesh. It takes the whole slab, without spin, in a cell 22 Å high, with a shifted 2×2 mesh, and the free adsorbate in a box, spin-polarised, with 1 unpaired electron. The slab has Fermi–Dirac smearing of 0.1 eV.", "the functionals": "Plane-wave PAW DFT, with a dipole correction and Gaussian smearing of 0.2 eV, extrapolated to none. r²SCAN+rVV10 relaxed the slabs at a cutoff of 570 eV with a shifted 2×2 mesh, and their energies are single points with a Γ-centred 3×3 mesh. rev-vdW-DF2, vdW-DF2 and RPBE each relaxed the lowest structure and its references again, with no search of its own (so a looser form may be lower in it) and with the slab scaled to its own lattice, at 510 eV (570 for vdW-DF2). The free adsorbate is in a box, at Γ with 0.01 eV of smearing. The DFT code's cutoffs are the middle of a smooth edge, and its single points have its search for lower electronic states. The slab's runs have no spin, and that with the adsorbate was tested for a magnetic state."}, "known_errors": {"beyond DFT": "This sort of face and adsorbate is unchecked against measurements. In tests of convergence alone, a finer mesh or a higher response cutoff moved the RPA by 0.01 eV (1%) on average.", "the functionals": "Against 5 measured energies of small molecules on RuO₂, IrO₂ and TiN, r²SCAN+rVV10 failed our check. It missed them by 0.47 eV on average (41% of their mean), mostly binding too strongly. The other methods' errors in the energies were 31% in rev-vdW-DF2, 17% in vdW-DF2 and 36% in RPBE. None of those adsorbates had Cl. Against the RPA on its own structures, on Cu, Ru, Mo and TiN, r²SCAN+rVV10 bound molecules more strongly by 0.42 eV on average (44%, in 38 cases), and atoms and radicals by 0.45 eV (12%, in 17). rev-vdW-DF2 did so by 21% and 13%. In 70 random cases, two searches that were at least as thorough as this one differed by over 0.05 eV in five (by up to 1.2 eV, or about 50%), and in a sixth only one of them found a minimum with the molecule whole. So a lower structure is missed in a few per cent or more. In 25 cases, 1.3 to 2 times the area moved the energy by 0.02 eV on average (1%), and 0.19 at most. On ten metallic faces two more held layers moved CO's and O's energies by 0.06 eV on average (2%), and by 0.13 at most. "}, "adsorption_energy_eV": {"RPA": -3.57, "r²SCAN+rVV10": -4.22, "rev-vdW-DF2": -3.97, "vdW-DF2": -3.82, "RPBE": -3.62}, "agreement": "All the methods agree on the sign.", "structure": {"about": "In Å, from the slab's nearest atom, with z along the outward normal.", "cell_ang": [[10.77, 0.0, 0.0], [0.0, 10.77, 0.0], [0.0, 0.0, 23.0]], "adsorbate": ["Cl 0.00 0.00 2.35"], "nearest_atoms_of_the_slab": ["Ti 0.00 0.00 0.00", "N 0.42 -2.08 -0.12", "N 2.08 0.42 -0.12", "N -2.09 -0.42 -0.12", "N -0.42 2.09 -0.12", "Ti 2.48 -1.65 -0.22", "Ti -1.66 -2.48 -0.22", "Ti -2.48 1.65 -0.22", "Ti 1.65 2.48 -0.22", "N 0.00 0.00 -2.19"]}, "run_times": ["the RPA on PBEsol's orbitals, in the DFT code (105 atoms): 214 s on one H200.", "the RPA on PBEsol's orbitals, in the DFT code (104 atoms): 227 s on one H100.", "the RPA on PBEsol's orbitals, for the free adsorbate, in the DFT code (1 atoms): 16 s on one H200."]}